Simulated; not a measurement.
{"formula": "TaPd5P", "space_group": "P4/mmm", "property": "relaxed structure and formation energy", "method": {"name": "r²SCAN", "program": "dft", "known_error": "On alloys and other crystals with few anions or none in our tests, it missed measured formation enthalpies by 0.05 eV per atom and volumes by 1.5% on average. Its competing phases and elements may have used any of our builds. Put on one zero, their energies agreed within 0.13 meV per atom in nine of ten, but about one magnetic run in fifty ended in another state."}, "notes": ["A learned potential took the relaxation's first steps, and DFT finished it. No distortion of lower symmetry was looked for, except any that an order of spins or orbitals brings, so the crystal may be unstable against one.", "The values with spin–orbit coupling rest on a further run, with no atom moved. All the others leave it out.", "The hull is built from a list of measured and predicted phases of these elements, in the same method. Most of those were relaxed by a learned potential and then loosely by DFT, which in a few left the potential's cell as it was.", "In our tests the cohesive energies of 22 transition metals missed by 0.4 eV per atom on average, and a compound carries its elements' errors in proportion.", "The states at the Fermi level are averaged over about 0.1 eV.", "A label such as Pd1 counts that element's sites, in the structure's order.", "The formation energy is relative to bcc Ta, fcc Pd (ferromagnetic in r²SCAN, unlike the real metal; the moments lower that metal by about 10 meV per Pd atom) and black P (measured enthalpies usually start from red P or else from white P, which lies higher).", "Our list of phases has no other structure of this formula, so none was compared."], "structure": {"cell": {"a": 3.964, "c": 6.798}, "sites": [["Ta", "1a", 0, 0, 0], ["Pd", "1c", 0.5, 0.5, 0], ["Pd", "4i", 0, 0.5, 0.2869], ["P", "1d", 0.5, 0.5, 0.5]], "relaxed_in": "r²SCAN", "before_relaxation": {"source": "a calculated one from the Alexandria database", "space_group": "P4/mmm", "cell": {"a": 3.992, "c": 6.861}, "sites": [["Ta", "1a", 0, 0, 0], ["Pd", "1c", 0.5, 0.5, 0], ["Pd", "4i", 0, 0.5, 0.2878], ["P", "1d", 0.5, 0.5, 0.5]]}}, "values": {"formation_energy_eV_per_atom": -0.452, "energy_above_hull_meV_per_atom": 68, "cohesive_energy_eV_per_atom": 5.0, "band_gap_eV": 0.0, "states_at_fermi_level_per_eV_per_atom": 0.59, "unenhanced_sommerfeld_coefficient_mJ_per_K2_per_mol_of_atoms": 1.39, "density_g_per_cm3": 11.56, "volume_Å3_per_atom": 15.26, "magnetic_order": "none", "formation_energy_with_spin_orbit_eV_per_atom": -0.452, "band_gap_with_spin_orbit_eV": 0.0, "states_at_fermi_level_with_spin_orbit_per_eV_per_atom": 0.6, "dimensions_of_bonding": 3, "is_polar": false, "nearest_neighbours_Å": {"Pd–P": 2.46, "Pd–Pd": 2.78, "Ta–Pd": 2.78}, "neighbours": {"Ta": "12 Pd (8 at 2.78 and 4 at 2.80 Å) [cuboctahedron]", "Pd1": "8 Pd at 2.78 Å and 4 Ta at 2.80 Å [cuboctahedron]", "Pd2": "2 P at 2.46 Å (108° apart), 2 Ta at 2.78 Å and 7 Pd (2 at 2.78, 4 at 2.80 and 1 at 2.90 Å)", "P": "8 Pd at 2.46 Å [PPd₈ cube]"}, "shortest_distances_of_other_pairs_Å": {"Ta–Ta": 3.96}, "lowest_mixture_of_other_formulas": [{"formula": "Pd3P", "space_group": "Pnma", "share_of_atoms": 0.476, "formation_energy_eV_per_atom": -0.509, "structure_is_from": "the Materials Project"}, {"formula": "TaPd3", "space_group": "I4/mmm", "share_of_atoms": 0.476, "formation_energy_eV_per_atom": -0.481, "structure_is_from": "the Materials Project"}, {"formula": "TaP", "space_group": "I4_1md", "share_of_atoms": 0.048, "formation_energy_eV_per_atom": -1.028, "structure_is_from": "the Materials Project"}], "energy_above_that_mixture_meV_per_atom": 68}, "notes_on_the_results": {"notes": ["No lower state came from starting with parallel or opposed spins."]}, "run_times": {"relaxation_and_ground_state": ["The learned potential PET-MAD, first guess at the structure, which DFT may not use (7 atoms): 17 s on 4 vCPUs (Intel Xeon).", "r²SCAN single point, 12 runs: from 8 s (7 atoms, 392 k-points, light settings) to 25 s (14 atoms, 196 k-points, spin-polarised, light settings) on 4 vCPUs (Intel Xeon), summing to 2.9 min.", "r²SCAN single point (14 atoms, 192 k-points, spin-polarised, light settings): 8 s on 16 vCPUs (Intel Xeon).", "r²SCAN relaxation (7 atoms, 384 k-points, 5 steps): 14 s on 4 vCPUs (Intel Xeon).", "r²SCAN single point with band energies (7 atoms, 392 k-points, bands at 205 k-points): 35 s on 4 vCPUs (Intel Xeon).", "r²SCAN single point with density of states (7 atoms, 216 k-points, 1,728-point k-mesh for the density of states): 18 s on 4 vCPUs (Intel Xeon).", "r²SCAN+SOC single point with density of states (7 atoms, 216 k-points, 1,728-point k-mesh for the density of states): 26 s on 16 vCPUs (Intel Xeon).", "Together these used 26 vCPU-minutes."]}}